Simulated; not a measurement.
{"formula": "ThAg2", "space_group": "P6/mmm", "property": "electric field gradients and quadrupole couplings", "method": {"name": "r²SCAN", "program": "dft", "known_error": "In our tests on 74 crystals, 83 quadrupole couplings of various elements lay typically 10% from the measured ones, and within 25% four times in five, though small ones can be far off."}, "notes": ["The gradients are for atoms at rest. Vzz is the tensor's principal value of largest size. A coupling is the size of eQVzz/h, for the isotope's tabulated quadrupole moment Q (Stone, IAEA, INDC(NDS)-0833, 2021).", "Spin–orbit coupling is left out, which can move the gradients at and beside Th. In our tests it moved some heavy elements' by next to nothing, and Bi's in Bi₂Se₃ by over half.", "We haven't compared a gradient at Th with measurement, so the known error doesn't cover it."], "caution": "Some of these results are doubtful; see the notes after them.", "values": {"sites": {"Th": {"Vzz_1e21_V_per_m2": 41.7, "asymmetry": 0.0, "Vzz_axis": "along c (towards a neighbouring Th)", "isotope": "229Th", "quadrupole_coupling_size_MHz": 3134, "highest_NQR_line_MHz": 940}, "Ag": {"Vzz_1e21_V_per_m2": 12.0, "asymmetry": 0.0}}}, "structure": {"cell": {"a": 4.867, "c": 3.348}, "sites": [["Th", "1a", 0, 0, 0], ["Ag", "2d", "1/3", "2/3", 0.5]], "relaxed_in": "r²SCAN", "starting_structure": "a measured one from the Crystallography Open Database"}, "ground_state": {"method": "r²SCAN", "program": "dft", "energy_above_hull_meV_per_atom": 0, "magnetic_order": "none"}, "notes_on_the_results": {"notes": ["At Ag, a coarser mesh of k-points may change the gradient by up to a quarter, or by 0.04 × 10²¹ V/m² where it is small."]}, "run_times": {"this_property": ["r²SCAN single point with electric field gradients (3 atoms, 17,457 k-points): 7 s on 16 vCPUs (AMD EPYC).", "r²SCAN single point with electric field gradients (3 atoms, 6,936 k-points): 15 s on 4 vCPUs (AMD EPYC).", "Together these used 2.9 vCPU-minutes."]}}